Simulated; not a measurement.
{"formula": "HfZrAu2Ga2", "space_group": "P-6m2", "property": "Mössbauer parameters", "of": {"nucleus": "197Au"}, "method": {"name": "r²SCAN", "program": "dft", "known_error": "Those of linear gold(I) were 11 to 38% too small, and those of square-planar gold(III) up to 1.9 mm/s off, most of all where the measured one is near zero."}, "notes": ["Spin–orbit coupling is left out, which can move the gradients at and beside Hf and Au. In our tests it moved some heavy elements' by next to nothing, and Bi's in Bi₂Se₃ by over half.", "The line was fitted to shifts from −1.47 to +2.45 mm/s, so one outside that range may be further off."], "structure": {"cell": {"a": 4.322, "c": 6.802}, "sites": [["Hf", "1a", 0, 0, 0], ["Zr", "1b", 0, 0, 0.5], ["Au", "2h", "1/3", "2/3", 0.2085], ["Ga", "2i", "2/3", "1/3", 0.2898]], "relaxed_in": "r²SCAN", "starting_structure": "a calculated one, made by putting other elements into a structure from the Materials Project or the Crystallography Open Database and relaxing it with the learned potential PET-OMat"}, "values": {"sites": {"Au": {"isomer_shift_mm_per_s": null, "quadrupole_splitting_mm_per_s": 0.5, "Vzz_1e21_V_per_m2": 4.71, "asymmetry": 0, "Vzz_axis": "along c (towards a neighbouring Au)"}}}, "ground_state": {"method": "r²SCAN", "program": "dft", "energy_above_hull_meV_per_atom": 0, "magnetic_order": "none"}, "notes_on_the_results": {"notes": ["The parameters are for atoms at rest. Velocities are for the γ ray of 77.3 keV. The splitting has the sign of eQVzz, for the ground level's tabulated quadrupole moment Q of +547 mb (Stone, IAEA, INDC(NDS)-0833, 2021).", "At Au the isomer shift comes out as +3.90 mm/s.", "By Löwdin's projections in the DFT code, Au's d orbitals hold 9.47 electrons, and dxy + dx²−y² − (dxz + dyz)/2 − dz² is −0.08, with z along the axis of Vzz. These counts move charge from anions to cations, so they compare only between sites with like neighbours, and to about 0.03 electron. A positive imbalance makes Vzz more positive, but uneven p orbitals, which aren't counted, often outweigh it.", "The isomer shift is against a source in Pt, from the density at the nucleus by a straight line that is fitted to the measured shifts of 12 sites. It misses those by nearly a fifth of their range, so the shift isn't given as a value."]}, "run_times": {"this_property": ["r²SCAN single point with electric field gradients (6 atoms, 4,332 k-points): 1.7 min on 4 vCPUs (Intel Xeon).", "r²SCAN single point with electric field gradients on a coarser k-mesh as a check (6 atoms, 2,250 k-points): 60 s on 4 vCPUs (Intel Xeon).", "r²SCAN single point (6 atoms, 1,152 k-points): 32 s on 4 vCPUs (AMD EPYC).", "Together these used 13 vCPU-minutes."]}}